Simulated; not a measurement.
{"formula": "AgAsSe3F6", "space_group": "C2/m", "property": "Raman spectrum", "method": {"name": "harmonic modes at Γ, from force constants by displacements in r²SCAN+rVV10, and Born charges and Raman tensors by perturbation theory in r²SCAN, with Placzek's formula for a powder's areas at 532 nm and 300 K, off resonance", "program": "The DFT code, with our own scripts for the modes, their symmetries and their areas", "known_error": "In our tests on 40 insulators, half of 110 measured Raman lines were met within 1.4%, and nine in ten within 7%; the line of largest area was the one that is measured strongest in 8 of 10 crystals (whose spectra we took from memory), and no efficiency was set against a measured one."}, "notes": ["Strongest means of largest area. Widths aren't calculated, and a narrow line may stand taller.", "Only a few kinds of bond are examined in naming a mode's motion, so it may also stretch others.", "Wavevectors q are in the reciprocal axes of the conventional cell.", "The remaining notes are on the crystal's structure and ground state.", "r²SCAN+rVV10 puts Cu's and Ag's filled d levels too high, so such a compound's gap is typically 1 to 2 eV too narrow, and can close."], "caution": "Some of these results are doubtful; see the notes after them.", "values": {"lines_allowed_by_symmetry": 30, "strongest_line_cm-1": 273, "strongest_line_percent_of_area": 25, "strongest_line_efficiency_1e-9_per_cm_per_sr": 500, "total_efficiency_1e-9_per_cm_per_sr": 2000, "lines": [{"frequency_cm-1": 32, "symmetry": "Bg", "area_percent_of_strongest": null, "kinetic_energy_and_motion": "F 82%, Se 16%; turns AsF₆ groups"}, {"frequency_cm-1": 45, "symmetry": "Bg", "area_percent_of_strongest": null, "kinetic_energy_and_motion": "F 39%, Se 39%, As 22%; shifts AsF₆ groups"}, {"frequency_cm-1": 59, "symmetry": "Bg", "area_percent_of_strongest": 5, "kinetic_energy_and_motion": "F 47%, Se 35%, As 18%"}, {"frequency_cm-1": 62, "symmetry": "Bg", "area_percent_of_strongest": 1, "kinetic_energy_and_motion": "Se 62%, F 32%; turns Se₆ groups"}, {"frequency_cm-1": 67, "symmetry": "Bg", "area_percent_of_strongest": 4, "kinetic_energy_and_motion": "Se 52%, F 31%, As 16%"}, {"frequency_cm-1": 72, "symmetry": "Ag", "area_percent_of_strongest": 9, "kinetic_energy_and_motion": "F 51%, As 34%; shifts AsF₆ groups"}, {"frequency_cm-1": 81, "symmetry": "Ag", "area_percent_of_strongest": 6, "kinetic_energy_and_motion": "Se 89%; turns Se₆ groups"}, {"frequency_cm-1": 96, "symmetry": "Ag", "area_percent_of_strongest": 3, "kinetic_energy_and_motion": "F 99%; turns AsF₆ groups"}, {"frequency_cm-1": 99, "symmetry": "Bg", "area_percent_of_strongest": "<1", "kinetic_energy_and_motion": "F 83%; turns AsF₆ groups"}, {"frequency_cm-1": 114, "symmetry": "Bg", "area_percent_of_strongest": 34, "kinetic_energy_and_motion": "Se 94%; bends Se₆ groups"}, {"frequency_cm-1": 132, "symmetry": "Ag", "area_percent_of_strongest": 51, "kinetic_energy_and_motion": "Se 95%; bends Se₆ groups"}, {"frequency_cm-1": 177, "symmetry": "Ag", "area_percent_of_strongest": 79, "kinetic_energy_and_motion": "Se 99%; bends Se₆ groups"}, {"frequency_cm-1": 226, "symmetry": "Bg", "area_percent_of_strongest": "<1", "kinetic_energy_and_motion": "F 100%; bends AsF₆ groups"}, {"frequency_cm-1": 244, "symmetry": "Ag", "area_percent_of_strongest": 25, "kinetic_energy_and_motion": "F 58%, Se 42%; bends AsF₆ groups"}, {"frequency_cm-1": 245, "symmetry": "Ag", "area_percent_of_strongest": 24, "kinetic_energy_and_motion": "Se 55%, F 44%; stretches Se–Se"}, {"frequency_cm-1": 253, "symmetry": "Ag", "area_percent_of_strongest": "<1", "kinetic_energy_and_motion": "F 96%; bends AsF₆ groups"}, {"frequency_cm-1": 254, "symmetry": "Bg", "area_percent_of_strongest": "<1", "kinetic_energy_and_motion": "Se 100%; stretches Se–Se"}, {"frequency_cm-1": 273, "symmetry": "Ag", "area_percent_of_strongest": 100, "kinetic_energy_and_motion": "Se 100%; stretches Se–Se symmetrically"}, {"frequency_cm-1": 355, "symmetry": "Ag", "area_percent_of_strongest": 2, "kinetic_energy_and_motion": "F 99%; bends AsF₆ groups"}, {"frequency_cm-1": 363, "symmetry": "Bg", "area_percent_of_strongest": 4, "kinetic_energy_and_motion": "F 98%; bends AsF₆ groups"}, {"frequency_cm-1": 365, "symmetry": "Ag", "area_percent_of_strongest": 3, "kinetic_energy_and_motion": "F 100%; bends AsF₆ groups"}, {"frequency_cm-1": 370, "symmetry": "Bg", "area_percent_of_strongest": "<1", "kinetic_energy_and_motion": "F 68%, As 32%; bends AsF₆ groups"}, {"frequency_cm-1": 386, "symmetry": "Bg", "area_percent_of_strongest": "<1", "kinetic_energy_and_motion": "F 73%, As 27%; bends AsF₆ groups"}, {"frequency_cm-1": 387, "symmetry": "Ag", "area_percent_of_strongest": "<1", "kinetic_energy_and_motion": "F 69%, As 31%; bends AsF₆ groups"}, {"frequency_cm-1": 543, "symmetry": "Bg", "area_percent_of_strongest": 1, "kinetic_energy_and_motion": "F 98%; stretches As–F antisymmetrically"}, {"frequency_cm-1": 564, "symmetry": "Ag", "area_percent_of_strongest": 1, "kinetic_energy_and_motion": "F 99%; stretches As–F antisymmetrically"}, {"frequency_cm-1": 655, "symmetry": "Ag", "area_percent_of_strongest": 37, "kinetic_energy_and_motion": "F 94%; stretches As–F"}, {"frequency_cm-1": 678, "symmetry": "Bg", "area_percent_of_strongest": "<1", "kinetic_energy_and_motion": "F 73%, As 27%; stretches As–F antisymmetrically"}, {"frequency_cm-1": 691, "symmetry": "Bg", "area_percent_of_strongest": 1, "kinetic_energy_and_motion": "F 70%, As 30%; stretches As–F antisymmetrically"}, {"frequency_cm-1": 695, "symmetry": "Ag", "area_percent_of_strongest": 9, "kinetic_energy_and_motion": "F 77%, As 23%; stretches As–F antisymmetrically"}], "optical_modes_by_where_symmetry_allows_them": {"Raman": "15Ag + 15Bg", "infrared": "15Au + 18Bu"}, "mean_electronic_permittivity": 3.63}, "structure": {"cell": {"a": 9.196, "b": 15.287, "c": 5.228, "beta": 92.59}, "sites": [["Ag", "2a", 0, 0, 0], ["Ag", "2d", 0, 0.5, 0.5], ["As", "4g", 0, 0.3244, 0], ["Se", "4i", 0.2249, 0, 0.6195], ["Se", "8j", 0.1099, 0.1184, 0.3949], ["F", "8j", 0.099, 0.3278, 0.2906], ["F", "8j", 0.1123, 0.2445, 0.8837], ["F", "8j", 0.1148, 0.4066, 0.887]], "relaxed_in": "r²SCAN+rVV10", "starting_structure": "a measured one from the Crystallography Open Database"}, "ground_state": {"method": "r²SCAN+rVV10", "program": "dft", "energy_above_hull_meV_per_atom": 0, "magnetic_order": "none"}, "notes_on_the_results": {"notes": ["Its lines under 50 cm⁻¹ aren't counted among the strongest, in the shares or in the efficiencies. They lie close to the laser's own line, and their areas go nearly as the inverse square of an unsure frequency. As calculated, and in percent of the strongest line above 50 cm⁻¹, those areas are 3 at 32 and 5 at 45 cm⁻¹.", "The line at 177 cm⁻¹ is 79% as strong as the strongest, so the calculation's error could make them change places.", "In the vibration at 273 cm⁻¹, with the largest move of an atom taken as 0.1 Å, the first-order changes of length include +0.07 to +0.18 Å for Se–Se (2.34 to 2.38 Å long, and changing most at 2.34) and −0.02 to −0.01 Å for Ag–Se (2.63 to 2.93 Å long, and changing most at 2.63).", "For the three strongest lines above 50 cm⁻¹, the sites with at least 15% of the kinetic energy are: Se2 (83%) and Se1 (16%) in the Ag line at 273 cm⁻¹; Se1 (60%) and Se2 (40%) in the Ag line at 177 cm⁻¹; Se2 (57%) and Se1 (38%) in the Ag line at 132 cm⁻¹. An element's sites are numbered in the structure's order.", "With a least direct gap of only 1.92 eV in r²SCAN+rVV10, the Raman strengths are rough, and in our test a gap of 1.2 eV gave ZnO the wrong strongest line. They grow fast as a gap narrows, so any error in the gap shows in them, and a laser of 2.33 eV that is near the real gap, or above it, gives other strengths, by resonance.", "Its harmonic spectrum, by frozen waves, leaves it unsettled whether any mode is imaginary. The lowest came out at 3i cm⁻¹ at q = (1/2, 0, −1/2)."]}, "run_times": {"this_property": ["r²SCAN+rVV10 finite-difference Γ-point phonons with their ground state (22 atoms, 45 k-points): 4.2 min on 16 vCPUs (AMD EPYC).", "r²SCAN DFPT permittivity and Born charges with their ground state (22 atoms, 45 k-points, further k-points of its own for the field's response): 77 s on 16 vCPUs (AMD EPYC).", "r²SCAN DFPT Raman tensors and χ⁽²⁾ with their ground state (22 atoms, 45 k-points, further k-points of its own for the field's response): 4.7 min on 16 vCPUs (AMD EPYC).", "Together these used 2.7 vCPU-hours."]}}